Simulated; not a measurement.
{"formula": "InZr4Se8", "space_group": "R-3m", "property": "plasma frequency and Fermi velocity", "method": {"name": "r²SCAN+rVV10", "program": "The DFT code and BoltzTraP2 26.3.1", "known_error": "In our tests on 28 metals, its plasma frequencies missed the measured ones by 13% in the median and were mostly too high, most of all in the magnets Fe and FeSn, at 1.7 and 2.6 times the measured."}, "notes": ["BoltzTraP2 interpolated the bands from 515 irreducible k-points. The sums over the Fermi surface are at 300 K, without spin–orbit coupling. The plasma frequency is Drude's, unscreened. All electrons are taken to have one mean free path λ, which isn't calculated. Correlations that make electrons heavier are left out."], "values": {"plasma_frequency_eV": 1.98, "rms_fermi_velocity_1e5_m_per_s": 3.53, "resistivity_times_mean_free_path_1e-16_ohm_m2": 46.7, "lowest_plasma_frequency_eV": 0.75, "highest_plasma_frequency_eV": 2.36, "resistivity_times_mean_free_path_along_best_axis_1e-16_ohm_m2": 33.2, "resistivity_times_mean_free_path_along_worst_axis_1e-16_ohm_m2": 242}, "structure": {"cell": {"a": 7.527, "c": 21.907}, "sites": [["In", "3a", 0, 0, 0], ["Zr", "3b", 0, 0, 0.5], ["Zr", "9d", 0.5, 0, 0.5], ["Se", "6c", 0, 0, 0.2392], ["Se", "18h", 0.166, 0.834, 0.5737]], "relaxed_in": "r²SCAN+rVV10", "starting_structure": "a calculated one from the Alexandria database"}, "ground_state": {"method": "r²SCAN+rVV10", "program": "dft", "energy_above_hull_meV_per_atom": 21, "magnetic_order": "none"}, "notes_on_the_results": {"notes": ["The plasma frequency is 2.36 eV in the ab plane and 0.75 along c, with a root mean square of 1.98. On their own k-mesh, these sums have 0.33 states per eV and atom at the Fermi level.", "The resistivity times λ is 33.2 × 10⁻¹⁶ Ω m² in the ab plane and 242 along c, with a harmonic mean of 46.7."]}, "run_times": {"this_property": ["r²SCAN+rVV10 single point with band energies, 7 runs (13 atoms, 162 k-points): from 12 s (bands at 32 k-points) to 55 s (bands at 320 k-points) on 16 vCPUs (AMD EPYC), summing to 3.9 min.", "BoltzTraP2, band interpolation and Boltzmann transport, 4 runs (13 atoms, 4 bands): from 2 s (32 irreducible k-points) to 4 s (515 irreducible k-points) on 4 vCPUs (AMD EPYC), summing to 11 s.", "Together these used 63 vCPU-minutes."]}}